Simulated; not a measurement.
{"formula": "Hf3IrAl3Si2", "space_group": "P-62m", "property": "electric field gradients and quadrupole couplings", "method": {"name": "r²SCAN", "program": "dft", "known_error": "These runs use's own PAW data, which differ from the ground state's."}, "notes": ["The gradients are for atoms at rest. Vzz is the tensor's principal value of largest size. A coupling is the size of eQVzz/h, for the isotope's tabulated quadrupole moment Q (Stone, IAEA, INDC(NDS)-0833, 2021).", "Spin–orbit coupling is left out, which can move the gradients at and beside Hf and Ir. In our tests it moved some heavy elements' by next to nothing, and Bi's in Bi₂Se₃ by over half."], "caution": "Some of these results are doubtful; see the notes after them.", "values": {"sites": {"Hf": {"Vzz_1e21_V_per_m2": 11.0, "asymmetry": 0.09, "isotope": "177Hf", "quadrupole_coupling_size_MHz": 894, "highest_NQR_line_MHz": 191}, "Ir": {"Vzz_1e21_V_per_m2": -2.76, "asymmetry": 0.0, "Vzz_axis": "along c", "isotope": "191Ir", "quadrupole_coupling_size_MHz": 54.4, "highest_NQR_line_MHz": 27.2}, "Al": {"Vzz_1e21_V_per_m2": -2.13, "asymmetry": 0.68, "isotope": "27Al", "quadrupole_coupling_size_MHz": 7.56, "highest_NQR_line_MHz": 2.11}, "Si": {"Vzz_1e21_V_per_m2": -2.25, "asymmetry": 0.0}}}, "structure": {"cell": {"a": 6.565, "c": 3.971}, "sites": [["Hf", "3f", 0.4245, 0, 0], ["Ir", "1a", 0, 0, 0], ["Al", "3g", 0.759, 0, 0.5], ["Si", "2d", "1/3", "2/3", 0.5]], "relaxed_in": "r²SCAN", "starting_structure": "a calculated one from the Alexandria database"}, "ground_state": {"method": "r²SCAN", "program": "dft", "energy_above_hull_meV_per_atom": 79, "magnetic_order": "none"}, "notes_on_the_results": {"notes": ["At Ir, a coarser mesh of k-points changes the gradient by 10%.", "By Löwdin's projections in the DFT code, Ir's d orbitals hold 8.16 electrons, and dxy + dx²−y² − (dxz + dyz)/2 − dz² is −0.03, with z along the axis of Vzz. These counts move charge from anions to cations, so they compare only between sites with like neighbours, and to about 0.03 electron. A positive imbalance makes Vzz more positive, but uneven p orbitals, which aren't counted, often outweigh it.", "The gradient at Ir is less sure than the known error says.", "At Hf, Al and Si, a coarser mesh of k-points may change the gradient by up to a quarter, or by 0.04 × 10²¹ V/m² where it is small."]}, "run_times": {"this_property": ["r²SCAN single point with electric field gradients (9 atoms, 3,549 k-points): 68 s on 4 vCPUs (Intel Xeon).", "r²SCAN single point with electric field gradients on a coarser k-mesh as a check (9 atoms, 1,600 k-points): 31 s on 4 vCPUs (Intel Xeon).", "r²SCAN single point (9 atoms, 832 k-points): 33 s on 4 vCPUs (AMD EPYC).", "Together these used 8.8 vCPU-minutes."]}}